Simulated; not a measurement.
{"formula": "Pt7InGe2Bi2", "space_group": "I4/mmm", "property": "Bader charges", "method": {"name": "r²SCAN, with Bader's analysis of the density", "program": "our DFT code", "known_error": "In our tests on over 100 crystals, our DFT code's and VASP's mean charges of an element differed by 0.01 e in the median, and by about 0.3 e at most, in perchlorates, where our DFT code's match a calculation with all the electrons."}, "notes": ["Sites are numbered by element in the order of the structure's list, and are given only where an element's atoms differ by 0.05 e or more.", "A Bader charge is not an oxidation state: in a salt it's usually smaller, and in an alloy it also counts how the atoms share the space.", "Our own script averages the atoms' charges, and gives any maximum of the density on a bond between two like atoms of a non-metal or metalloid to those atoms.", "Electrons between the atoms, as in an electride, count as an atom's unless the density has a maximum there.", "The values leave out spin–orbit coupling."], "structure": {"cell": {"a": 3.952, "c": 30.692}, "sites": [["Pt", "2a", 0, 0, 0], ["Pt", "4e", 0, 0, 0.1968], ["Pt", "8g", 0, 0.5, 0.0687], ["In", "2b", 0, 0, 0.5], ["Ge", "4e", 0, 0, 0.1176], ["Bi", "4e", 0, 0, 0.2892]], "relaxed_in": "r²SCAN", "starting_structure": "a calculated one from the Alexandria database"}, "values": {"mean_charges_e": {"Pt": -0.57, "In": 1.14, "Ge": 0.71, "Bi": 0.71}, "charges_of_unlike_sites_e": {"Pt1": -0.51, "Pt2": -0.81, "Pt3": -0.46}, "mean_basin_volumes_Å3": {"Pt": 20.8, "In": 13.0, "Ge": 16.6, "Bi": 24.1}}, "ground_state": {"method": "r²SCAN", "program": "our DFT code", "energy_above_hull_meV_per_atom": 60, "magnetic_order": "none"}, "run_times": {"this_property": ["Our DFT code, r²SCAN single point with Bader charges (12 atoms, 400 k-points): 61 s on 4 vCPUs (Intel Xeon)."]}}